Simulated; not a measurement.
{"formula": "PuSn3", "space_group": "Pm-3m", "property": "surface energy and work function", "of": {"face": "(1 1 1)", "termination": "PuSn3, with PuSn3 at 2.70 Å beneath it as cut"}, "method": {"name": "r²SCAN on a slab", "program": "dft", "known_error": "In our r²SCAN tests on four faces of Fe and Ni, work functions were 0.25 to 1.0 eV too low, and Fe's mean surface energy matched measurement; other magnets' are untested."}, "notes": ["The slab was started in the crystal's magnetic order, and no other was tried at the face.", "Its f electrons can settle in other orbitals than the crystal's, which isn't checked directly. In our tests that moved a metal's surface energy by about 0.1 J/m², and made an oxide's far too high.", "The surface stress is rough: in our test on one face of a metal, it went from 0.8 to 1.9 N/m with the mesh and the thickness.", "The moments are sizes, for each element's outermost atoms, however deep those lie. Each is within a sphere whose radius is about 0.4 of its atom's shortest bond, so a change in that bond at the face changes the value by that alone.", "The cut breaks 15.9 Pu–Sn (3.29 to 3.31 Å) and 15.9 Sn–Sn (3.29 to 3.31 Å) bonds per nm², for the two new faces together.", "The slab is bare and stoichiometric. A learned potential (PET-OMat) chose its cut and starting positions, from which r²SCAN relaxed it. A reconstruction may have been missed, and no other thickness was tried.", "The values leave out spin–orbit coupling.", "The remaining notes are on the crystal's structure and ground state.", "A partly filled 5f shell has several states in r²SCAN, and a calculation can end in one that is up to 0.1 eV per atom above the lowest, with another gap and another ranking of the magnetic orders. In our tests, r²SCAN's volumes for metals with moments on plutonium ran from 6% too small to 10% too large.", "The ground state's moments on plutonium are the spins alone, without the orbital moments that spin–orbit coupling brings. The real moments on plutonium, and their order, may be quite different, and in many such metals they vanish.", "DFT can miss strong correlation in the 5f bands of plutonium, so the real states at the Fermi level may be quite different.", "r²SCAN can give a metal moments that are too large, or that the real one lacks, and can choose the wrong order."], "caution": "The crystal's structure or ground state is in some doubt; see the notes after the results.", "structure": {"cell": {"a": 4.672}, "sites": [["Pu", "1a", 0, 0, 0], ["Sn", "3c", 0, 0.5, 0.5]], "relaxed_in": "r²SCAN", "starting_structure": "a measured one from the Crystallography Open Database", "slab": {"atoms": 32, "thickness_A": 10.8, "surface_cell": {"a": 6.57, "b": 11.5, "gamma": 90.0}}}, "values": {"surface_energy_J_per_m2": 0.63, "work_function_eV": 3.88, "tensile_surface_stress_averaged_over_directions_N_per_m": 1.2, "outer_atoms_move_out_from_slab_middle_A": {"Sn": 0.07, "Pu": -0.13}, "moment_within_spheres_of_topmost_atoms_μB": {"Pu": 5.23}, "their_moment_within_spheres_in_the_crystal_μB": {"Pu": 5.26}}, "ground_state": {"method": "r²SCAN", "program": "dft", "energy_above_hull_meV_per_atom": 0, "magnetic_order": "antiferromagnetic"}, "notes_on_the_results": {"notes": ["The remaining notes are on the crystal's structure and ground state.", "In its magnetic order, a distortion strains the crystal by up to 1.0%, which is averaged out in the structure that is given."]}, "run_times": {"this_property": ["The learned potential PET-OMat, first guess at the structure, which DFT may not use (8 atoms): 6 s on 4 vCPUs (AMD EPYC).", "The learned potential PET-OMat, screening and relaxations of candidate slabs, 3 runs (at most 96 atoms): from 30 s (1 face) to 75 s (9 faces) on 16 vCPUs, summing to 2.3 min.", "r²SCAN relaxation in a fixed cell, 5 runs (spin-polarised, cell with vacuum): from 7.2 min (32 atoms, 24 k-points, 4 steps) to 71 min (32 atoms, 24 k-points, 5 steps) on 16 vCPUs, summing to 3.0 h.", "r²SCAN single point, 8 runs (spin-polarised): from 32 s (8 atoms, 1,134 k-points) to 41 min (32 atoms, 54 k-points, cell with vacuum) on 16 vCPUs (Intel Xeon), summing to 82 min.", "r²SCAN single point (32 atoms, 54 k-points, spin-polarised, cell with vacuum): 16 min on 32 vCPUs (Intel Xeon).", "r²SCAN relaxation in a fixed cell, with its SCF unconverged (16 atoms, 48 k-points, spin-polarised, cell with vacuum): 11 min on 16 vCPUs (Intel Xeon).", "Together these used 82 vCPU-hours.", "These runs were for 5 cuts of its faces together."]}}